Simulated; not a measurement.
{"formula": "ZrCuAl5", "space_group": "P4/mmm", "property": "relaxed structure and formation energy", "method": {"name": "r²SCAN", "program": "dft", "known_error": "On alloys and other crystals with few anions or none in our tests, it missed measured formation enthalpies by 0.05 eV per atom and volumes by 1.5% on average. Its competing phases and elements may have used any of our builds. Put on one zero, their energies agreed within 0.13 meV per atom in nine of ten, but about one magnetic run in fifty ended in another state."}, "notes": ["A learned potential took the relaxation's first steps, and DFT finished it. No distortion of lower symmetry was looked for, except any that an order of spins or orbitals brings, so the crystal may be unstable against one.", "The hull is built from a list of measured and predicted phases of these elements, in the same method. Most of those were relaxed by a learned potential and then loosely by DFT, which in a few left the potential's cell as it was.", "In our tests the cohesive energies of 22 transition metals missed by 0.4 eV per atom on average, and a compound carries its elements' errors in proportion.", "The states at the Fermi level are averaged over about 0.1 eV.", "A label such as Al1 counts that element's sites, in the structure's order.", "The formation energy is relative to ω-Zr (lower in r²SCAN than its usual form), fcc Cu and fcc Al.", "Our list of phases has no other structure of this formula, so none was compared."], "structure": {"cell": {"a": 4.173, "c": 6.668}, "sites": [["Zr", "1a", 0, 0, 0], ["Cu", "1b", 0, 0, 0.5], ["Al", "1c", 0.5, 0.5, 0], ["Al", "4i", 0, 0.5, 0.2977]], "relaxed_in": "r²SCAN", "before_relaxation": {"source": "a calculated one from the Alexandria database", "space_group": "P4/mmm", "cell": {"a": 4.186, "c": 6.763}, "sites": [["Zr", "1a", 0, 0, 0], ["Cu", "1b", 0, 0, 0.5], ["Al", "1c", 0.5, 0.5, 0], ["Al", "4i", 0, 0.5, 0.2978]]}}, "values": {"formation_energy_eV_per_atom": -0.301, "energy_above_hull_meV_per_atom": 90, "cohesive_energy_eV_per_atom": 4.24, "band_gap_eV": 0.0, "states_at_fermi_level_per_eV_per_atom": 0.47, "unenhanced_sommerfeld_coefficient_mJ_per_K2_per_mol_of_atoms": 1.1, "density_g_per_cm3": 4.14, "volume_Å3_per_atom": 16.59, "magnetic_order": "none", "dimensions_of_bonding": 3, "is_polar": false, "nearest_neighbours_Å": {"Cu–Al": 2.48, "Al–Al": 2.7, "Zr–Al": 2.88}, "neighbours": {"Zr": "12 Al (8 at 2.88 and 4 at 2.95 Å) and 2 Cu at 3.33 Å", "Cu": "8 Al at 2.48 Å and 2 Zr at 3.33 Å", "Al1": "8 Al at 2.88 Å and 4 Zr at 2.95 Å [cuboctahedron]", "Al2": "2 Cu at 2.48 Å, 7 Al (1 at 2.70, 2 at 2.88 and 4 at 2.95 Å) and 2 Zr at 2.88 Å"}, "lowest_mixture_of_other_formulas": [{"formula": "ZrAl3", "space_group": "I4/mmm", "share_of_atoms": 0.571, "formation_energy_eV_per_atom": -0.525, "structure_is_from": "the Materials Project"}, {"formula": "CuAl2", "space_group": "Fm-3m", "share_of_atoms": 0.429, "formation_energy_eV_per_atom": -0.211, "structure_is_from": "the Materials Project"}], "energy_above_that_mixture_meV_per_atom": 90}, "notes_on_the_results": {"notes": ["No lower state came from starting with parallel or opposed spins."]}, "run_times": {"relaxation_and_ground_state": ["The learned potential PET-MAD, first guess at the structure, which DFT may not use (7 atoms): 12 s on 4 vCPUs (AMD EPYC).", "r²SCAN single point, 10 runs: from 6 s (7 atoms, 294 k-points, light settings) to 22 s (14 atoms, 144 k-points, spin-polarised, light settings) on 4 vCPUs (Intel Xeon), summing to 2.0 min.", "r²SCAN relaxation (7 atoms, 384 k-points, 8 steps): 19 s on 4 vCPUs (Intel Xeon).", "r²SCAN single point with band energies (7 atoms, 384 k-points, bands at 186 k-points): 13 s on 4 vCPUs (Intel Xeon).", "Together these used 11 vCPU-minutes."]}}